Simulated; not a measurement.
{"material": "amorphous Ge₄₈S₅₂", "family": "infrared chalcogenide glasses", "design": {"base": "S", "second": "Ge", "second_percent": 48, "third": null, "third_percent": 0, "fourth": null, "fourth_percent": 0}, "nominal_atomic_percent": {"Ge": 48.0, "S": 52.0}, "method": "One cell of this glass, which learned potentials quenched from the melt and DFT then relaxed. One cell's values scatter about the glass's. The melts were cooled under a load, which was chosen to bring six trial glasses near their measured densities. So fast a quench leaves more disorder than a real glass has, and the composition may really crystallise or unmix. VASP then calculated the cells in r²SCAN+rVV10 at one k-point, without spin. A cell counts as relaxed if no force is over 0.15 eV/Å. A learned potential proposes how the ions follow a strain or a field, and directions in which it slides are pinned. That can leave one cell's modulus a fifth too high. The moduli are Voigt's averages, an upper bound. Neighbours are counted within 0.4 Å of the sum of their covalent radii but not across four-membered rings, and their means are over the atoms. The mean bond length averages each kind of bond's median. The formation energy is from the elements' crystals and molecules, whose runs had their own cutoff and k-meshes, with no correction. The electrons' responses are plain r²SCAN's. The spectrum is of independent electrons on a finer mesh, with the empty bands raised by HSE06's shift. Tauc's line is fitted where α is 100,000 to 400,000 per cm. The index is at 1550 nm, from that spectrum alone. The index leaves out the defects' absorption, below the Tauc gap or under 0.25 eV in r²SCAN. A nearly gapless cell's index can be a fifth from the others'.", "check_against_measurements": {"summary": "Against measurements on chalcogenide films and glasses, this method's mean error, and its root-mean-square error in a change, were: density 3% low and 4% (32 cases, and 1 with no value); Young's modulus 14% low and 20% (32 cases); index 7% high and 11% (18 cases); dielectric constant κ 4% high and 24% (8 cases, and 2 with no value); Tauc gap 22% low and 29% (27 cases). Over amorphous materials of all sorts, they were 1% high and 2% for 50 bond lengths, and 1% high and 13% for 53 coordination numbers. Between like materials the Tauc gap did no better than predicting no change. There were too few cases to judge dielectric constant κ. No formation energy or thermal conductivity was compared.", "properties": {"density": {"bar": "met", "least_change_taken_as_resolved": "10%"}, "Young's modulus": {"bar": "missed, with an error in a change of 20%, against a bar of 13% and 44% for predicting no change", "least_change_taken_as_resolved": "22%"}, "refractive index": {"bar": "missed, with an error in a change of 11%, against a bar of 3.5% and 22% for predicting no change", "least_change_taken_as_resolved": "13%"}, "mean bond length": {"bar": "missed, with an error in a change of 2.7% among films, against a bar of 2% and 22% for predicting no change", "least_change_taken_as_resolved": "4%"}, "mean coordination number": {"bar": "missed, with an error in a change of 13% (15% among films), against a bar of 10% and 69% for predicting no change", "least_change_taken_as_resolved": "17%"}}, "failed": {"Tauc gap, between like materials": "an error in a change of 29%, against a bar of 9% and 24% for predicting no change"}}, "atoms_in_the_cell": {"Ge": 48, "S": 52}, "density_g_per_cm3": 3.601, "youngs_modulus_gpa": 34.783, "mean_coordination": 2.94, "mean_bond_length_angstrom": 2.344, "formation_energy_ev_per_atom": -0.188, "static_dielectric_constant": 17.217, "refractive_index": 3.018, "tauc_gap_ev": 0.961, "bulk_modulus_gpa": 24.085, "shear_modulus_gpa": 13.811, "electronic_dielectric_constant": 8.606, "hse06_gap_between_levels_at_gamma_ev": 1.269, "failures": [], "structure_from_the_learned_potential": {"cubic_cell_side_angstrom": 13.397, "positions_angstrom": {"Ge": [[12.153, 7.698, 10.623], [7.713, 11.388, 10.407], [6.711, 9.826, 5.962], [10.874, 1.567, 1.041], [7.994, 4.108, 0.252], [6.432, 13.267, 6.018], [6.172, 6.486, 6.532], [2.482, 8.749, 3.169], [5.033, 8.646, 0.911], [9.816, 8.704, 1.228], [2.342, 3.78, 3.588], [3.441, 5.008, 6.748], [11.442, 3.47, 12.895], [5.716, 12.324, 2.45], [5.185, 6.933, 2.7], [8.074, 10.515, 1.919], [11.439, 5.378, 10.023], [12.977, 2.355, 11.377], [3.9, 1.815, 3.969], [11.131, 11.656, 4.769], [10.175, 2.684, 3.144], [6.528, 1.326, 9.161], [5.449, 3.56, 9.255], [8.448, 7.61, 9.709], [4.743, 10.888, 8.142], [9.016, 12.52, 8.453], [12.529, 0.395, 8.477], [1.288, 10.979, 8.776], [13.093, 10.582, 1.328], [3.164, 4.575, 12.963], [3.288, 5.47, 1.913], [1.952, 8.84, 13.253], [3.529, 12.621, 11.474], [5.307, 4.159, 11.69], [0.034, 2.777, 3.344], [5.07, 6.58, 9.74], [6.625, 0.632, 11.559], [12.066, 9.18, 4.324], [10.924, 7.402, 7.309], [12.616, 1.333, 5.214], [10.709, 9.08, 12.268], [10.019, 12.361, 0.72], [0.935, 5.323, 11.993], [2.484, 12.306, 4.814], [7.978, 3.636, 3.817], [1.766, 1.47, 12.137], [7.616, 6.92, 3.273], [6.405, 1.815, 4.409]], "S": [[5.326, 11.64, 4.841], [11.622, 0.924, 10.442], [6.223, 2.369, 12.915], [2.792, 10.829, 6.928], [8.9, 8.296, 7.455], [11.699, 7.151, 5.24], [12.394, 8.545, 8.559], [5.123, 0.018, 7.934], [4.187, 8.052, 4.399], [10.024, 4.232, 11.257], [11.607, 11.992, 2.456], [8.17, 11.824, 6.319], [13.101, 1.473, 1.536], [5.17, 4.694, 5.423], [6.307, 8.487, 9.672], [1.238, 13.283, 8.705], [11.751, 4.264, 3.473], [3.922, 7.916, 12.514], [3.722, 0.216, 2.417], [8.653, 13.16, 11.708], [8.532, 1.371, 8.208], [6.734, 5.679, 12.432], [11.178, 12.102, 7.883], [3.385, 3.487, 8.392], [10.809, 5.229, 7.914], [0.961, 9.567, 4.488], [6.822, 5.201, 8.527], [11.774, 11.052, 12.71], [0.982, 7.394, 11.115], [3.478, 1.296, 10.643], [1.639, 7.108, 1.836], [2.615, 2.604, 0.45], [11.995, 8.499, 2.052], [3.859, 7.027, 7.659], [2.813, 1.018, 5.741], [8.013, 9.087, 3.965], [12.701, 5.258, 0.141], [6.587, 4.184, 2.158], [13.284, 12.587, 5.324], [5.425, 12.413, 12.579], [3.417, 10.183, 1.657], [12.551, 2.253, 7.261], [7.314, 0.57, 2.791], [0.163, 4.191, 10.07], [6.945, 9.454, 0.159], [9.417, 9.742, 10.541], [9.084, 6.582, 1.587], [1.683, 12.696, 12.704], [1.627, 4.855, 5.481], [8.371, 5.583, 4.949], [3.389, 10.826, 10.16], [10.395, 1.122, 4.763]]}}, "structure_relaxed_by_dft": {"cubic_cell_side_angstrom": 13.344, "positions_angstrom": {"Ge": [[12.037, 7.545, 10.572], [7.634, 11.192, 10.29], [6.703, 9.867, 6.003], [10.724, 1.496, 0.999], [8.329, 4.711, 0.352], [6.416, 13.296, 5.998], [6.059, 6.487, 6.539], [2.469, 8.704, 3.143], [4.942, 8.594, 0.871], [9.788, 8.814, 1.162], [2.35, 3.771, 3.546], [3.4, 4.915, 6.793], [10.955, 3.487, 12.739], [5.635, 12.265, 2.489], [5.154, 6.9, 2.699], [7.874, 10.58, 1.874], [11.314, 5.225, 9.882], [12.911, 2.426, 11.494], [3.817, 1.783, 3.983], [11.059, 11.588, 4.831], [10.106, 2.647, 3.136], [6.574, 1.328, 9.153], [5.515, 3.566, 9.4], [8.415, 7.545, 9.547], [4.829, 10.881, 8.099], [9.003, 12.394, 8.42], [12.54, 0.354, 8.547], [1.353, 10.896, 8.899], [13.001, 10.711, 1.352], [3.236, 4.645, 12.769], [3.342, 5.394, 1.853], [1.741, 8.658, 13.14], [3.622, 12.608, 11.489], [5.57, 4.043, 11.902], [0.034, 2.722, 3.276], [5.045, 6.548, 9.717], [6.791, 0.596, 11.519], [11.979, 9.128, 4.226], [10.925, 7.367, 7.203], [12.575, 1.326, 5.224], [10.648, 9.06, 12.145], [9.82, 12.282, 0.641], [0.528, 5.125, 12.333], [2.506, 12.2, 4.879], [7.927, 3.677, 3.765], [1.817, 1.532, 12.157], [7.562, 7.017, 3.334], [6.348, 1.848, 4.333]], "S": [[5.301, 11.619, 4.872], [11.731, 0.786, 10.568], [6.916, 2.355, 12.833], [2.825, 10.622, 6.997], [8.919, 8.324, 7.309], [11.725, 7.085, 5.145], [12.438, 8.402, 8.505], [5.108, 0.102, 7.884], [4.172, 8.064, 4.404], [9.812, 3.87, 10.795], [11.334, 11.904, 2.507], [8.158, 11.839, 6.233], [12.988, 1.44, 1.426], [5.13, 4.612, 5.461], [6.287, 8.488, 9.553], [1.319, 13.189, 8.601], [11.708, 4.213, 3.376], [3.802, 7.908, 12.417], [3.62, 0.137, 2.464], [8.757, 12.88, 11.54], [8.568, 1.294, 8.15], [6.908, 5.848, 12.284], [11.211, 11.971, 7.973], [3.426, 3.461, 8.49], [10.725, 5.195, 7.737], [0.91, 9.647, 4.343], [6.8, 5.213, 8.493], [11.641, 11.094, 12.636], [0.859, 7.214, 11.236], [3.548, 1.308, 10.633], [1.626, 7.003, 1.862], [2.797, 2.606, 0.473], [11.984, 8.532, 1.942], [3.765, 6.975, 7.634], [2.781, 1.009, 5.785], [8.024, 9.16, 3.947], [11.689, 5.558, 13.201], [6.668, 4.257, 2.026], [13.24, 12.532, 5.239], [5.519, 12.403, 12.607], [3.41, 10.148, 1.664], [12.554, 2.213, 7.301], [7.235, 0.551, 2.741], [0.052, 4.165, 10.037], [6.892, 9.358, 0.144], [9.44, 9.684, 10.333], [9.156, 6.655, 1.747], [1.743, 12.662, 12.667], [1.587, 4.696, 5.514], [8.287, 5.599, 4.951], [3.537, 10.807, 10.17], [10.322, 1.172, 4.842]]}}, "run_times": ["melt and quench on a learned NEP in LAMMPS, and an anneal on PET-MAD-S 1.6, 6 runs (100 atoms): 1,173 to 1,345 s each on 4 vCPUs (AMD EPYC).", "r²SCAN+rVV10 relaxation in VASP, 6 runs (100 atoms): 387 to 1,064 s each on 16 vCPUs (AMD EPYC, Intel Xeon).", "r²SCAN response to a field in VASP, 3 runs (100 atoms): 2,026 to 2,572 s each on 16 vCPUs (AMD EPYC).", "r²SCAN+rVV10 force constants in VASP, 3 runs (100 atoms): 483 to 905 s each on 16 vCPUs (AMD EPYC).", "r²SCAN+rVV10 elastic constants in VASP, 6 runs (100 atoms): 659 to 1,335 s each on 16 vCPUs (AMD EPYC, Intel Xeon).", "HSE06 levels in VASP, 4 runs (100 atoms): 108 to 222 s each on 16 vCPUs (AMD EPYC, Intel Xeon).", "r²SCAN optical spectrum in VASP, 4 runs (100 atoms): 519 to 815 s each on 16 vCPUs (AMD EPYC).", "r²SCAN response to a field in VASP, with no result: 93 s on 16 vCPUs (AMD EPYC)."]}